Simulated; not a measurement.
{"formula": "SrCoRuO6", "space_group": "P312", "property": "refractive index and optical absorption", "method": {"name": "r²SCAN+U by independent particles, moved to HSE06's gap, without excitons, local fields, phonons or spin–orbit coupling", "program": "dft"}, "notes": ["The onsets share the error of HSE06's gap. In our one test on a magnet of a 4d or 5d metal HSE06's gap was about 2 eV wider than the measured one, and in 44 magnetic insulators of 3d metals it missed by 0.7 eV on average.", "The remaining notes are on the crystal's structure and ground state.", "r²SCAN+U can choose the wrong magnetic order, or give one to a crystal that really has none."], "caution": "Some of these results are doubtful; see the notes after them.", "values": {"refractive_index_at_long_wavelengths": 3.01, "electronic_permittivity": 9.05, "refractive_index_at_589_nm": 2.27, "refractive_index_at_589_nm_by_polarisation": {"across c": 2.2, "along c": 2.54}, "birefringence_at_long_wavelengths": 0.67, "birefringence_at_589_nm": 0.335, "abbe_number": null, "onset_of_direct_absorption_at_1_per_μm_eV": 1.49, "onset_above_band_gap_eV": 0.38, "onset_of_direct_absorption_at_10_per_μm_eV": 1.55, "direct_absorption_at_589_nm_per_μm": 27, "efficiency_of_an_ideal_solar_cell_0.5_μm_thick_by_direct_absorption_percent": 21.9}, "structure": {"cell": {"a": 5.022, "c": 5.294}, "sites": [["Sr", "1a", 0, 0, 0], ["Co", "1d", "1/3", "2/3", 0.5], ["Ru", "1f", "2/3", "1/3", 0.5], ["O", "6l", 0.0028, 0.3909, 0.698]], "relaxed_in": "r²SCAN+U (U = 2.3 eV on Co)", "starting_structure": "a calculated one from the Alexandria database"}, "ground_state": {"method": "r²SCAN+U", "program": "dft", "energy_above_hull_meV_per_atom": 50, "magnetic_order": "antiferromagnetic"}, "notes_on_the_results": {"notes": ["The shift to HSE06's gap, of 0.85 eV, is probably set by d or f levels. It would then be false for the other transitions, and this spectrum far from the real one.", "Every transition is moved up by 0.85 eV, which makes the least direct gap 1.46 eV, as in HSE06. The band gap in HSE06 is 1.11 eV, and without phonons nothing is absorbed between the two.", "The transition across r²SCAN+U's least direct gap is weak: its Kane energy 2|p|²/m is 0.02 eV, as a mean over polarisations (0.03 across c and 0.00 along c). That is summed over the 2 transitions within about 0.03 eV of the lowest. No transition at that point up to 3.0 eV higher has a mean Kane energy of 1 eV. But absorption is strong just above that gap, so the transition across the least direct gap doesn't describe the edge.", "The polarisations' onsets lie close together: their spread, from where one reaches 1 per μm to where all do, is 0.05 eV.", "Up to 8 eV, the mean ε₂, smoothed by 0.1 eV, has 5 peaks, of which the lowest in energy and the most prominent are 16 at 1.9 eV, 11 at 2.4 eV, 5.2 at 3.2 eV and 8.3 at 7.5 eV.", "Light of 589 nm lies above the direct gap, so the index there is the real part of a complex one, which we haven't tested and which can change fast with the wavelength. The mean index doesn't rise from 656 nm to 486, where it is 4.38 and 2.17, so it has no Abbe number.", "Sunlight (AM1.5G) offers 44.1 mA/cm² above the band gap of 1.11 eV, of which a film 500 nm thick on a mirror, with no reflection at its front, absorbs 29.7 by direct transitions. With only the radiative loss of a perfect absorber with that gap, a film's efficiency would be 21.9%. With so indirect a gap a real film also absorbs with a phonon's help, as silicon does, and could be far more efficient. That is as uncertain as the absorption near the edge.", "The shift exceeds the gap that it corrects, so the strength of the absorption near the edge is uncertain. Where that absorption is strong, the index is uncertain too, even at long wavelengths. In a magnet one shift for all transitions is crude, and those within an ion's own shell, which colour many such crystals, are missing.", "HSE06 can hold up moments and open a false gap in a compound of a 4d or 5d metal that is really a metal, as many ruthenates and molybdates are.", "If this gap lies between the filled and the empty d levels of Co, HSE06 may overstate it, since in pyrite it sets such levels over 1 eV farther apart than GW does (Zhang and Jiang, 2021, Front. Chem. 9, 747972). The onsets would then be too high, and the index too low.", "The remaining notes are on the crystal's structure and ground state.", "The crystal has moments on Ru, which has no U, and in our tests on such compounds the gap in r²SCAN+U was typically a third of HSE06's.", "The ground state leaves out spin–orbit coupling, which is strong on Ru, and can change or remove the moments, and with them the order and any gap."], "on_the_method": {"known_error": "In our test on pyrite, in which so large a shift was set by d levels, this method put the edge of absorption over 1 eV too high."}}, "run_times": {"this_property": ["HSE06 single point with band energies (18 atoms, 32 k-points, bands at 4 k-points, spin-polarised): 77 s on 16 vCPUs (AMD EPYC).", "r²SCAN+U single point with independent-particle optics, 2 runs (18 atoms, 256 k-points, spin-polarised): 37 s (1 k-point for the optics, 54 empty bands) and 8.4 min (82 empty bands, k·p interpolation between the k-points) on 16 vCPUs.", "Together these used 2.7 vCPU-hours."]}}